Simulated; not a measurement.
{"formula": "SbOF3", "space_group": "Cmcm", "property": "effective masses", "method": {"name": "r²SCAN+rVV10 without spin–orbit coupling or phonons, as the bare bands' conductivity masses, averaged over each edge's carriers at 300 K", "program": "The DFT code and BoltzTraP2 26.3.1", "known_error": "In our tests against HSE06 with spin–orbit coupling, r²SCAN's mean masses were 8% off for the electrons of 12 semiconductors and 13% off for the holes of nine, which were mostly too light."}, "notes": ["The layers lie in the bc plane.", "A carrier's mass is the harmonic mean over directions.", "The distance to the next band is the least at one k-point, among the states within 0.1 eV of the edge.", "Values are capped at 50 mₑ. A heavier mass is only rough, and the interpolation's noise can make it far too light.", "Coordinates of k are in the reciprocal axes of the conventional cell.", "The remaining notes are on the crystal's structure and ground state.", "The gap of a halide in r²SCAN+rVV10 is typically 25 to 35% too narrow, by our tests."], "caution": "The crystal's structure or ground state is in some doubt; see the notes after the results.", "values": {"electron_mass_mₑ": 0.54, "electron_masses_by_direction_mₑ": {"along b": 0.45, "along c": 0.45, "along a": 0.95}, "electron_mass_within_layers_mₑ": 0.45, "electron_density_of_states_mass_mₑ": 0.56, "effective_density_of_conduction_states_at_300_K_per_cm3": 1.1e+19, "conduction_bottom_at": "Γ", "distance_to_the_next_conduction_band_eV": 4.87, "hole_mass_mₑ": 2.1, "hole_masses_by_direction_mₑ": {"along c": 0.84, "along b": 3.9, "along a": "over 50"}, "hole_mass_within_layers_mₑ": 1.4, "hole_density_of_states_mass_mₑ": 4.6, "effective_density_of_valence_states_at_300_K_per_cm3": 2.5e+20, "valence_top_at": "zone-boundary point k = (1, 0, 0)", "distance_to_the_next_valence_band_eV": 0.28}, "structure": {"cell": {"a": 8.289, "b": 5.493, "c": 5.591}, "sites": [["Sb", "4c", 0, 0.2248, 0.25], ["O", "4a", 0, 0, 0], ["F", "4b", 0, 0.5, 0], ["F", "8g", 0.2208, 0.2857, 0.25]], "relaxed_in": "r²SCAN+rVV10", "starting_structure": "a calculated one from the Alexandria database"}, "ground_state": {"method": "r²SCAN+rVV10", "program": "dft", "energy_above_hull_meV_per_atom": 23, "magnetic_order": "none"}, "notes_on_the_results": {"notes": ["Holes, whose edge lies at the zone-boundary point k = (1, 0, 0): 0.84 mₑ along c, 3.88 along b and 78 along a, with a harmonic mean of 2.06. Within the layers the mass runs from 0.84 mₑ along c to 3.88 along b, with a harmonic mean of 1.39. Their density-of-states mass, with all bands and valleys, is 4.61 mₑ. At the edge's own wavevector, the next band lies 0.34 eV lower. Among the states within 0.1 eV of the edge, that vertical distance falls to about 0.28 eV.", "The remaining notes are on the crystal's structure and ground state.", "Another structure of this formula, one built by analogy with a form of IOF₃, in space group P2_12_12_1, whose strongest bonds, judged by their lengths, form a three-dimensional network, lies 17 meV per atom below the crystal."]}, "run_times": {"this_property": ["r²SCAN+rVV10 single point with band energies, 2 runs (10 atoms, 72 k-points): 6 s (bands at 31 k-points) and 14 s (bands at 80 k-points) on 4 vCPUs (Intel Xeon).", "r²SCAN+rVV10 single point with band energies, 4 runs (10 atoms, 72 k-points): from 5 s (bands at 320 k-points) to 8 s (bands at 253 k-points) on 16 vCPUs, summing to 28 s.", "BoltzTraP2, band interpolation and Boltzmann transport (10 atoms, 3 bands, 558 irreducible k-points): 23 s on 4 vCPUs (Intel Xeon).", "Together these used 10 vCPU-minutes."]}}